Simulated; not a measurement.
{"material": "amorphous Hf₀.₇Si₀.₃O₂ on InGaSb₂", "family": "amorphous insulators on silicon, germanium and other cubic channels", "design": {"channel": "InGaSb2", "host": "Hf", "guest": "Si", "share": 0.3, "nitrogen": 0}, "what": "one cell of amorphous Hf₀.₇Si₀.₃O₂", "formula": "Hf24O68Si10", "method": "Quenched from the melt with the learned potential PET-MAD, which also gave the vibrations, and relaxed with its cell in r²SCAN (our DFT code). The gap with vibrations is from one snapshot, so its difference from the gap at rest is noisy. A gap is at Γ. It passes over one filled level for every 20 anions, and up to as many empty ones that are spread over fewer than ten atoms. The optical permittivity is from r²SCAN in VASP.", "check_against_measurements": {"summary": "This method failed its check, against internal photoemission from one group on 12 channels and photoemission from seven groups on silicon. Between channels, a change in the insulator's conduction edge over the channel's valence edge was 0.68 eV off (root mean square), where 0.5 was allowed and predicting no change gives 0.70. A change of insulator was 0.69 eV off for electrons, against 0.64, and 0.87 for holes, against 0.92. Without silica, both were about twice as far off as predicting no change. Against internal photoemission, the conduction edges of insulators other than silica lay 0.5 eV too low on silicon, on average, and 0.5 eV too high on germanium. Barriers for holes were 0.7 eV too high on average, and Al₂O₃'s and HfO₂'s on silicon 0.9 to 2.3 eV too high. Nine of the alloy channels weren't compared, SiGe among them. The channel's gap, which the barrier for electrons subtracts, is unchecked, as are the density, the permittivity and the bonds.", "properties": {}}, "caveats": ["By our own rule, a cell is partly crystallised if its cations' strongest Bragg peak is over half a perfect crystal's. Glassy ones have 0.15 to 0.4 of it, and some lie between.", "The hybrid's gaps of these glasses can miss those of real films by about 2 eV either way. Silica's is 9.9 eV against a measured 8.9 (Afanas'ev and Stesmans, 2000)."], "quench_ps": 13.8, "partly_crystallised": false, "density_g_cm3": 6.984, "optical_permittivity_zz": 3.535, "gap_ev": {"r2scan": 4.729, "hse06": 5.846, "dielectric_dependent_pbe0": 6.926, "dielectric_dependent_pbe0_with_vibrations": 6.783}, "cations": {"Hf": {"anions_around": 6.167, "median_bond_angstrom": 2.094}, "Si": {"anions_around": 4.1, "median_bond_angstrom": 1.635}}, "largest_force_left_ev_angstrom": 0.032, "structure_from_learned_potential": {"lattice_angstrom": [[11.068, 0.0, 0.0], [0.0, 11.068, 0.0], [0.0, 0.0, 11.068]], "sites_fractional": [["O", 0.3453, 0.2072, 0.6653], ["Hf", 0.6396, 0.1635, 0.3484], ["Hf", 0.3357, 0.7493, 0.9618], ["Hf", 0.5701, 0.3522, 0.0897], ["O", 0.3103, 0.9403, 0.2569], ["O", 0.0672, 0.0964, 0.7609], ["O", 0.1404, 0.2956, 0.5963], ["Hf", 0.3322, 0.0516, 0.1141], ["Hf", 0.6373, 0.5904, 0.9176], ["Si", 0.5929, 0.3873, 0.7591], ["O", 0.8146, 0.87, 0.7904], ["O", 0.6528, 0.5089, 0.0767], ["Hf", 0.3596, 0.0339, 0.4016], ["Si", 0.0171, 0.42, 0.929], ["O", 0.245, 0.9771, 0.5335], ["O", 0.632, 0.253, 0.7278], ["O", 0.6751, 0.1848, 0.0486], ["O", 0.2415, 0.9022, 0.0155], ["Hf", 0.3491, 0.8731, 0.6564], ["O", 0.0555, 0.5501, 0.9975], ["Si", 0.0929, 0.217, 0.1163], ["Hf", 0.3845, 0.7425, 0.3043], ["O", 0.8542, 0.4896, 0.579], ["O", 0.4254, 0.8307, 0.8329], ["O", 0.9119, 0.0479, 0.9147], ["O", 0.4542, 0.3667, 0.4307], ["O", 0.0339, 0.4331, 0.7843], ["O", 0.4114, 0.3961, 0.1527], ["O", 0.6086, 0.5655, 0.5358], ["Hf", 0.6173, 0.8756, 0.8133], ["O", 0.5089, 0.99, 0.0907], ["O", 0.483, 0.597, 0.3148], ["Si", 0.9381, 0.1904, 0.3266], ["O", 0.6894, 0.2419, 0.4986], ["O", 0.4698, 0.4194, 0.6865], ["O", 0.7205, 0.049, 0.6608], ["O", 0.6875, 0.9859, 0.9655], ["Hf", 0.8275, 0.0673, 0.0758], ["O", 0.0342, 0.8353, 0.8751], ["O", 0.2236, 0.7522, 0.66], ["O", 0.9338, 0.2756, 0.4435], ["O", 0.6277, 0.3307, 0.2663], ["Hf", 0.8938, 0.9128, 0.4293], ["O", 0.2773, 0.0129, 0.76], ["O", 0.0206, 0.5399, 0.317], ["O", 0.0151, 0.2684, 0.2275], ["Hf", 0.1006, 0.0014, 0.9227], ["O", 0.7352, 1.0, 0.4012], ["O", 0.4447, 0.1521, 0.2651], ["Hf", 0.3409, 0.313, 0.2911], ["O", 0.9296, 0.7558, 0.3526], ["O", 0.6572, 0.7052, 0.761], ["Si", 0.7209, 0.1921, 0.6313], ["O", 0.544, 0.3925, 0.8988], ["O", 0.2791, 0.1937, 0.4401], ["O", 0.088, 0.5487, 0.5373], ["O", 0.8092, 0.166, 0.25], ["O", 0.2273, 0.4281, 0.3905], ["O", 0.5207, 0.0599, 0.8494], ["Hf", 0.7489, 0.6271, 0.6185], ["O", 0.7853, 0.9211, 0.1634], ["O", 0.0724, 0.3035, 0.9985], ["O", 0.6262, 0.7642, 0.9771], ["O", 0.4176, 0.7548, 0.1235], ["O", 0.8515, 0.6757, 0.9319], ["Hf", 0.8924, 0.0326, 0.7289], ["Hf", 0.6051, 0.4919, 0.3758], ["Hf", 0.6062, 0.8856, 0.4762], ["Si", 0.9132, 0.5788, 0.0269], ["O", 0.459, 0.6057, 0.9211], ["O", 0.2975, 0.3305, 0.8784], ["Hf", 0.3221, 0.3588, 0.5618], ["Si", 0.8984, 0.622, 0.3012], ["O", 0.2369, 0.1175, 0.966], ["Hf", 0.357, 0.4834, 0.8295], ["O", 0.2285, 0.6631, 0.357], ["Hf", 0.6213, 0.8522, 0.1306], ["O", 0.7565, 0.7929, 0.5261], ["O", 0.9458, 0.6809, 0.7164], ["Hf", 0.3625, 0.1662, 0.846], ["O", 0.4563, 0.1861, 0.0152], ["O", 0.5728, 0.825, 0.3019], ["Hf", 0.968, 0.3612, 0.5976], ["O", 0.2355, 0.622, 0.8678], ["O", 0.9659, 0.9565, 0.5871], ["O", 0.035, 0.0824, 0.0884], ["O", 0.7719, 0.5648, 0.3461], ["O", 0.528, 0.0572, 0.4591], ["O", 0.874, 0.442, 0.9771], ["Si", 0.9131, 0.7673, 0.8298], ["O", 0.2288, 0.2028, 0.1753], ["O", 0.8822, 0.6337, 0.1544], ["O", 0.6969, 0.4884, 0.7639], ["Hf", 0.1863, 0.1196, 0.6237], ["Si", 0.1425, 0.5516, 0.3987], ["Hf", 0.1258, 0.6143, 0.7051], ["O", 0.2668, 0.4968, 0.6699], ["O", 0.8619, 0.2224, 0.6742], ["O", 0.985, 0.0546, 0.3559], ["O", 0.4126, 0.8434, 0.4649], ["O", 0.5373, 0.8872, 0.6481], ["Si", 0.5736, 0.0877, 0.9869]]}, "structure_after_r2scan": {"lattice_angstrom": [[10.973, -0.239, -0.06], [-0.239, 10.902, 0.036], [-0.06, 0.036, 11.24]], "sites_fractional": [["O", 0.3321, 0.1969, 0.6643], ["Hf", 0.6451, 0.166, 0.3481], ["Hf", 0.3352, 0.7452, 0.9608], ["Hf", 0.5775, 0.3558, 0.0924], ["O", 0.3164, 0.9366, 0.2571], ["O", 0.0673, 0.1067, 0.7789], ["O", 0.13, 0.2803, 0.5883], ["Hf", 0.3414, 0.0533, 0.1153], ["Hf", 0.6388, 0.5978, 0.9153], ["Si", 0.5963, 0.3867, 0.7619], ["O", 0.8222, 0.8641, 0.7854], ["O", 0.6624, 0.518, 0.0735], ["Hf", 0.3597, 0.0327, 0.4028], ["Si", 0.0201, 0.4203, 0.9328], ["O", 0.248, 0.9765, 0.5373], ["O", 0.6382, 0.2522, 0.7348], ["O", 0.6779, 0.1929, 0.0485], ["O", 0.249, 0.8981, 0.0196], ["Hf", 0.345, 0.873, 0.6582], ["O", 0.0561, 0.5553, 0.9991], ["Si", 0.0983, 0.2166, 0.1177], ["Hf", 0.3794, 0.7432, 0.3079], ["O", 0.8383, 0.4836, 0.576], ["O", 0.4231, 0.8282, 0.8314], ["O", 0.9188, 0.0325, 0.92], ["O", 0.455, 0.3693, 0.4346], ["O", 0.0349, 0.4339, 0.7899], ["O", 0.4191, 0.396, 0.1529], ["O", 0.6048, 0.5856, 0.5317], ["Hf", 0.6168, 0.8826, 0.8079], ["O", 0.5185, 0.9899, 0.0823], ["O", 0.4734, 0.5942, 0.3142], ["Si", 0.9403, 0.1944, 0.3207], ["O", 0.6861, 0.2384, 0.5046], ["O", 0.4733, 0.4131, 0.6864], ["O", 0.7169, 0.0442, 0.6697], ["O", 0.6946, 0.011, 0.9371], ["Hf", 0.8258, 0.0698, 0.0703], ["O", 0.0424, 0.8234, 0.8762], ["O", 0.2225, 0.7432, 0.6528], ["O", 0.924, 0.2833, 0.4319], ["O", 0.6332, 0.3367, 0.2701], ["Hf", 0.8985, 0.9179, 0.4396], ["O", 0.2582, 0.0001, 0.7663], ["O", 0.0124, 0.5419, 0.3213], ["O", 0.0247, 0.273, 0.2266], ["Hf", 0.1042, 0.9947, 0.9281], ["O", 0.7424, 0.0012, 0.4062], ["O", 0.4511, 0.1527, 0.2644], ["Hf", 0.3436, 0.3168, 0.2923], ["O", 0.9327, 0.7674, 0.3502], ["O", 0.6498, 0.7081, 0.7584], ["Si", 0.7187, 0.1896, 0.6353], ["O", 0.5467, 0.397, 0.8983], ["O", 0.2832, 0.1941, 0.4323], ["O", 0.0811, 0.5326, 0.5376], ["O", 0.8111, 0.1657, 0.2453], ["O", 0.2229, 0.4254, 0.3871], ["O", 0.5085, 0.061, 0.8463], ["Hf", 0.7497, 0.6298, 0.6234], ["O", 0.7683, 0.9248, 0.1516], ["O", 0.0793, 0.306, 0.0022], ["O", 0.6289, 0.7752, 0.9716], ["O", 0.4207, 0.7526, 0.125], ["O", 0.8486, 0.6681, 0.9296], ["Hf", 0.8928, 0.0384, 0.7407], ["Hf", 0.6001, 0.4987, 0.3797], ["Hf", 0.6066, 0.8829, 0.479], ["Si", 0.9117, 0.5751, 0.0289], ["O", 0.4575, 0.6053, 0.9279], ["O", 0.2976, 0.3287, 0.8756], ["Hf", 0.3179, 0.3476, 0.5611], ["Si", 0.8981, 0.631, 0.2979], ["O", 0.2383, 0.1166, 0.9731], ["Hf", 0.362, 0.4812, 0.8236], ["O", 0.2224, 0.6641, 0.3646], ["Hf", 0.6041, 0.8389, 0.1341], ["O", 0.7656, 0.802, 0.5337], ["O", 0.9443, 0.6739, 0.7158], ["Hf", 0.3534, 0.1614, 0.8422], ["O", 0.4591, 0.1881, 0.0115], ["O", 0.5715, 0.8227, 0.3083], ["Hf", 0.9637, 0.3651, 0.582], ["O", 0.2364, 0.6157, 0.8615], ["O", 0.9841, 0.9857, 0.5943], ["O", 0.0337, 0.0811, 0.0928], ["O", 0.7667, 0.5776, 0.3403], ["O", 0.5321, 0.0534, 0.455], ["O", 0.8761, 0.4328, 0.9819], ["Si", 0.9162, 0.7606, 0.8283], ["O", 0.2347, 0.2009, 0.1763], ["O", 0.8898, 0.6388, 0.1521], ["O", 0.701, 0.4942, 0.765], ["Hf", 0.1591, 0.1029, 0.6253], ["Si", 0.1373, 0.5452, 0.4005], ["Hf", 0.1257, 0.6019, 0.7071], ["O", 0.2663, 0.4886, 0.6665], ["O", 0.8636, 0.2223, 0.6719], ["O", 0.989, 0.0616, 0.3596], ["O", 0.4089, 0.8404, 0.4647], ["O", 0.5332, 0.8874, 0.6455], ["Si", 0.576, 0.0943, 0.9781]]}, "run_times": ["r²SCAN and HSE06 on the channel's crystal in our DFT code (8 atoms): 296 s on 16 vCPUs (Intel Xeon).", "melt, quench and vibrations of the glass with PET-MAD, 6 runs (102 atoms): 1,969 to 2,621 s each on 4 vCPUs (AMD EPYC).", "r²SCAN relaxation of the glass in our DFT code, 6 runs (102 atoms): 174 to 953 s each on 16 vCPUs (AMD EPYC, Intel Xeon).", "levels of the glass in our DFT code, once with HSE06 and twice with dielectric-dependent PBE0, 6 runs (102 atoms): 341 to 704 s each on 16 vCPUs (AMD EPYC, Intel Xeon).", "melt and quench of the insulator on the channel with PET-MAD, 10 runs (271 atoms): 884 to 1,641 s each on 16 vCPUs (AMD EPYC, Intel Xeon).", "r²SCAN relaxation of the stack in our DFT code, 10 runs (271 atoms): 520 to 1,598 s each on 16 vCPUs (AMD EPYC, Intel Xeon)."]}